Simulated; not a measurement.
{"molecule": "IrH(PF3)", "what": "How hydrido(trifluorophosphine)iridium ionises, takes up an electron and breaks into ions, in the gas", "formula": "HF3IrP", "ligands": {"PF3": "trifluorophosphine"}, "about": "Each species is calculated as one molecule in vacuum, in its lowest form found. Molecules are chosen to fill series, and some have never been made.", "series": ["The ions of MH(PF3), in the gas", "The ions of Ir(PF3)X, in the gas", "The ions of IrHL (L neutral), in the gas", "The ions of IrH(PF3)ₙ, in the gas", "Ions by the loss of H from MH(PF3), in the gas", "Ions by the loss of X from Ir(PF3)X, in the gas", "Ions by the loss of H from IrHL (L neutral), in the gas", "Ions by the loss of H from IrH(PF3)ₙ, in the gas", "Ions by the loss of PF3 from MH(PF3), in the gas", "Ions by the loss of PF3 from Ir(PF3)X, in the gas", "Ions by the loss of L from IrHL (L neutral), in the gas", "Ions by the loss of PF3 from IrH(PF3)ₙ, in the gas"], "method": {"program": "PySCF 2.15.1, with density fitting. Our own code converges most of its orbitals, by direct minimisation, moves the atoms, and does some of its sums in a faster order.", "structures": "Relaxed in ωB97X-D3(BJ) and def2-TZVP (def2-SVP on C and H past 12 atoms), with core potentials beyond Kr, and with diffuse s and p functions for an anion. Differences of its forces gave the harmonic vibrations. Hirshfeld's charges and spins rest on spherical, spin-restricted Hartree–Fock atoms in their ground configurations, with fractional fillings.", "search": "A neutral's shapes, conformers and spins were searched with the learned potential OrbMol-v2, and then with DFT. Each ion was relaxed in its likely spins, first in def2-SVP, from the neutral's structure, from forms that the potential proposed and, with up to 8 atoms, from stretched and bent ones. It's the lowest form that any start reached, even if its bonds changed. Other isomers weren't searched for, and may lie lower.", "energies": "Differences of single points on those structures, with all electrons and scalar relativity (X2C), in x2c-TZVPPall with diffuse s, p and d functions (on H, x2c-TZVPall with a diffuse s). Each electronic state is the lowest found in ωB97X-D3(BJ), and the other methods start from it. Open shells are unrestricted, and so is a singlet where that was found to lower it. The main method is ωB97M-V, whose VV10 term is added after convergence, and B2GP-PLYP is a double hybrid. Each species has the spin that is lowest in ωB97M-V, unless all three other functionals put another lower. PBE0, and r²SCAN more so, tend to spread a hole or an extra electron too widely, which makes such ions too stable. An anion counts only if it holds its electron, in ωB97M-V and at its own structure, since the energy of one that doesn't depends on the basis.", "CCSD(T)": "On BHandHLYP's determinant of the same state, in x2c-QZVPPall with diffuse s to f functions (on H, x2c-TZVPPall with diffuse s and p). The empty orbitals are cut to the natural ones with fillings over about 10⁻⁴, and MP2 adds the rest. The valence is correlated, with the outer core of groups 1 to 12 and the filled d shell of groups 13 and 14. It isn't extrapolated to a complete basis.", "shared_terms": "Every method's value includes the same spin–orbit shift, from two-component X2C with Boettger's screening, in a split-valence basis, with 30% exact and 70% non-collinear Slater exchange, whose spin part is scaled where a transition metal's spin would otherwise change. In tests that scaling itself lowered a state by up to 0.14 eV (2% of an ionisation energy), and which states had it isn't recorded. The shift can also miss much of a degenerate level's lowering, which matters most in small radicals of heavy metals. Adiabatic values and thresholds are for 0 K, with the same unscaled zero-point energies. Vertical ones have none. An affinity is positive where the anion lies below the neutral.", "neutrals_whose_search_was_refined_in_PBE0-D3(BJ)_in_dft": ["PF3"]}, "checks_against_measurements": ["On 24 measured vertical ionisation energies of transition metals' compounds (d⁰ and d¹⁰ halides and oxides, metallocenes and two carbonyls), ωB97M-V is off by a mean of 0.22 eV (2.3%), which passes the limit of 5% that was set beforehand, as do its trends. It had no case like this one, so this counts as unchecked.", "On 23 measured adiabatic ionisation energies of transition metals' compounds (small oxides, carbonyls, Cp compounds and three monofluorides), ωB97M-V is off by a mean of 0.22 eV (2.9%), which passes the limit of 5% that was set beforehand, as do its trends. It had no case like this one, so this counts as unchecked.", "On 36 measured adiabatic electron affinities of transition metals' compounds (mostly oxides and carbonyls, with only two halides), ωB97M-V is off by a mean of 0.20 eV (9.8%), which passes the limit of 12% that was set beforehand, as do its trends. It had no case like this one, so this counts as unchecked.", "On 14 measured vertical detachment energies (two thirds of them of metal halides' closed-shell anions), ωB97M-V is off by a mean of 0.13 eV (2.7%), but that is too few to judge. It gave no value for 1 more. Its mean signed error is -2.0%, and its largest is 0.22 eV. Its differences between related molecules are 17% off, and 5 of the 5 that are clearly not zero have the right sign. The other methods' mean errors are PBE0-D3(BJ) 11.1% on 14, r²SCAN-D4 15.0% on 14, B2GP-PLYP-D3(BJ) 5.4% on 14, CCSD(T) 1.2% on 14.", "On 16 measured thresholds of dissociative ionisation (of halomethanes, three hydrides and three carbonyls), ωB97M-V is off by a mean of 0.25 eV (2.1%), which passes the limit of 3% that was set beforehand, as do its trends. It had no case like this one, so this counts as unchecked.", "Vertical affinities and the other thresholds have no check of their own."], "check_of_the_search": "120 of these molecules, of up to 25 atoms, were drawn at random and calculated again from other starts, with twice the search. Of 63 main-group ones, 59 kept their ionisation energies and adiabatic affinity within 0.05 eV (about 0.5% of an ionisation energy), and in 1 a value changed by over 0.2 eV or only one search found the ion. Of 57 with a transition metal, 54 kept their ionisation energies and adiabatic affinity within 0.05 eV (about 0.5% of an ionisation energy), and in none a value changed by over 0.2 eV or only one search found the ion.", "check_in_a_second_code": "Psi4 1.11 repeated ωB97M-V's single points for 56 small molecules drawn at random, from its own first guess and with no search for the electronic state. Of 99 adiabatic ionisation energies and affinities, 88 agree within 0.02 eV (about 0.2% of an ionisation energy, or 1% of an affinity), and 9 differ by over 0.1 eV. In 8 of those Psi4's total energies are the higher, as they would be if it stopped in a higher state. The median difference is 0.3 meV. ", "doubts": ["Some of these results are doubtful; see the notes after them."], "ionisation": {"vertical_ionisation_energy": {"eV": {"ωB97M-V": 8.09, "PBE0-D3(BJ)": 8.15, "r²SCAN-D4": 8.16, "B2GP-PLYP-D3(BJ)": 8.36, "CCSD(T)": 8.37}, "agreement": "They agree on its sign, and span 0.28 eV (3% of ωB97M-V's).", "of_which_eV": {"spin–orbit": -0.14}}, "adiabatic_ionisation_energy": {"eV": {"ωB97M-V": 7.82, "PBE0-D3(BJ)": 7.9, "r²SCAN-D4": 7.95, "B2GP-PLYP-D3(BJ)": 8.1, "CCSD(T)": 8.09}, "agreement": "They agree on its sign, and span 0.28 eV (4% of ωB97M-V's).", "of_which_eV": {"zero-point": 0.01, "spin–orbit": -0.14}}, "the_ion's_relaxation_from_the_neutral's_structure_in_ωB97M-V_eV": -0.28, "the_orbital_that_is_emptied_in_ωB97M-V": {"percent_on": {"Ir 5d": 76, "Ir 6s": 20}, "rms_radius_Å": 1.3, "without_that_electron_it_is_a": "doublet"}}, "attachment": {"vertical_electron_affinity": {"eV": {"ωB97M-V": 1.01, "PBE0-D3(BJ)": 1.1, "r²SCAN-D4": 1.16, "B2GP-PLYP-D3(BJ)": 1.09, "CCSD(T)": 1.1}, "agreement": "They agree on its sign, and span 0.15 eV (15% of ωB97M-V's).", "of_which_eV": {"spin–orbit": 0.11}}, "adiabatic_electron_affinity": {"eV": {"ωB97M-V": 2.32, "PBE0-D3(BJ)": 2.2, "r²SCAN-D4": 2.19, "B2GP-PLYP-D3(BJ)": 2.22, "CCSD(T)": 2.14}, "agreement": "They agree on its sign, and span 0.18 eV (8% of ωB97M-V's).", "of_which_eV": {"zero-point": 0.07, "spin–orbit": 0.32}}, "anion's_vertical_detachment_energy": {"eV": {"ωB97M-V": 2.98, "PBE0-D3(BJ)": 2.93, "r²SCAN-D4": 2.97, "B2GP-PLYP-D3(BJ)": 3.23, "CCSD(T)": 3.21}, "agreement": "They agree on its sign, and span 0.30 eV (10% of ωB97M-V's).", "of_which_eV": {"spin–orbit": -0.03}}, "the_ion's_relaxation_from_the_neutral's_structure_in_ωB97M-V_eV": -1.04, "the_extra_electron's_orbital_in_the_relaxed_anion_in_ωB97M-V": {"percent_on": {"Ir 5d": 48, "Ir 6s": 47}, "rms_radius_Å": 1.6, "without_that_electron_it_is_a": "triplet"}}, "breaking": {"a_threshold_is": "The least energy that an electron has to bring, for two parts at rest in their lowest forms. An ion can appear later than that, since no barrier or rate of breaking is calculated, and attachment happens only at the molecule's resonances, which aren't calculated either. A negative threshold means that the step gives out energy. To break a bond into neutrals or an ion pair, an electron usually has to excite the molecule first, which can take several eV more than the energy given. Only the breaks that are listed were calculated, and another, such as one within a ligand or the loss of H2 or HX, may need less.", "breaks": [{"parts": [{"species": "Ir(PF3)", "name": "(trifluorophosphine)iridium", "spins": {"Ir(PF3)": "doublet", "Ir(PF3)⁺": "triplet", "Ir(PF3)⁻": "singlet"}, "in_ωB97M-V_eV": {"adiabatic ionisation energy": 8.2, "adiabatic electron affinity": 0.94}}, {"species": "H", "name": "hydrogen atom", "spins": {"H": "doublet", "H⁺": "singlet", "H⁻": "singlet"}, "in_ωB97M-V_eV": {"adiabatic ionisation energy": 13.45, "adiabatic electron affinity": 0.76}}], "thresholds": [{"bond dissociation energy at 0 K": "IrH(PF3) → Ir(PF3) + H", "eV": {"ωB97M-V": 2.65, "PBE0-D3(BJ)": 2.69, "r²SCAN-D4": 2.81, "B2GP-PLYP-D3(BJ)": 2.71, "CCSD(T)": 2.83}, "agreement": "They agree on its sign, and span 0.18 eV (7% of ωB97M-V's).", "of_which_eV": {"zero-point": -0.22, "spin–orbit": -0.3}}, {"dissociative ionisation": "e⁻ + IrH(PF3) → Ir(PF3)⁺ + H + 2 e⁻", "eV": {"ωB97M-V": 10.84, "PBE0-D3(BJ)": 10.92, "r²SCAN-D4": 11.12, "B2GP-PLYP-D3(BJ)": 11.15, "CCSD(T)": 11.23}, "agreement": "They agree on its sign, and span 0.39 eV (4% of ωB97M-V's).", "of_which_eV": {"zero-point": -0.2, "spin–orbit": -0.33}, "dissociation_energy_of_IrH(PF3)⁺_into_these_in_ωB97M-V_eV": 3.02}, {"dissociative ionisation": "e⁻ + IrH(PF3) → Ir(PF3) + H⁺ + 2 e⁻", "eV": {"ωB97M-V": 16.1, "PBE0-D3(BJ)": 16.33, "r²SCAN-D4": 16.42, "B2GP-PLYP-D3(BJ)": 16.29, "CCSD(T)": 16.43}, "agreement": "They agree on its sign, and span 0.33 eV (2% of ωB97M-V's).", "of_which_eV": {"zero-point": -0.22, "spin–orbit": -0.3}, "dissociation_energy_of_IrH(PF3)⁺_into_these_in_ωB97M-V_eV": 8.28}, {"dissociative attachment": "e⁻ + IrH(PF3) → Ir(PF3)⁻ + H", "eV": {"ωB97M-V": 1.71, "PBE0-D3(BJ)": 1.54, "r²SCAN-D4": 1.57, "B2GP-PLYP-D3(BJ)": 1.27, "CCSD(T)": 1.41}, "agreement": "They agree on its sign, and span 0.44 eV (26% of ωB97M-V's).", "of_which_eV": {"zero-point": -0.23, "spin–orbit": 0.02}, "dissociation_energy_of_IrH(PF3)⁻_into_these_in_ωB97M-V_eV": 4.03}, {"dissociative attachment": "e⁻ + IrH(PF3) → Ir(PF3) + H⁻", "eV": {"ωB97M-V": 1.88, "PBE0-D3(BJ)": 2.11, "r²SCAN-D4": 2.13, "B2GP-PLYP-D3(BJ)": 2.2, "CCSD(T)": 2.11}, "agreement": "They agree on its sign, and span 0.32 eV (17% of ωB97M-V's).", "of_which_eV": {"zero-point": -0.22, "spin–orbit": -0.3}, "dissociation_energy_of_IrH(PF3)⁻_into_these_in_ωB97M-V_eV": 4.21}, {"ion pair": "e⁻ + IrH(PF3) → Ir(PF3)⁺ + H⁻ + e⁻", "eV": {"ωB97M-V": 10.08, "PBE0-D3(BJ)": 10.34, "r²SCAN-D4": 10.44, "B2GP-PLYP-D3(BJ)": 10.65, "CCSD(T)": 10.51}, "agreement": "They agree on its sign, and span 0.57 eV (6% of ωB97M-V's).", "of_which_eV": {"zero-point": -0.2, "spin–orbit": -0.33}}]}, {"parts": [{"species": "IrH", "name": "iridium monohydride", "spins": {"IrH": "triplet", "IrH⁺": "quartet", "IrH⁻": "doublet"}, "in_ωB97M-V_eV": {"adiabatic ionisation energy": 8.81, "adiabatic electron affinity": 1.14}}, {"species": "PF3", "name": "phosphorus trifluoride", "spins": {"PF3": "singlet", "PF3⁺": "doublet", "PF3⁻": "doublet"}, "in_ωB97M-V_eV": {"adiabatic ionisation energy": 11.4, "adiabatic electron affinity": -0.36}}], "thresholds": [{"bond dissociation energy at 0 K": "IrH(PF3) → IrH + PF3", "eV": {"ωB97M-V": 2.03, "PBE0-D3(BJ)": 2.29, "r²SCAN-D4": 2.51, "B2GP-PLYP-D3(BJ)": 2.55, "CCSD(T)": 2.44}, "agreement": "They agree on its sign, and span 0.52 eV (26% of ωB97M-V's).", "of_which_eV": {"zero-point": -0.13, "spin–orbit": -0.42}}, {"dissociative ionisation": "e⁻ + IrH(PF3) → IrH⁺ + PF3 + 2 e⁻", "eV": {"ωB97M-V": 10.84, "PBE0-D3(BJ)": 11.11, "r²SCAN-D4": 11.35, "B2GP-PLYP-D3(BJ)": 11.37, "CCSD(T)": 11.18}, "agreement": "They agree on its sign, and span 0.53 eV (5% of ωB97M-V's).", "of_which_eV": {"zero-point": -0.13, "spin–orbit": -0.4}, "dissociation_energy_of_IrH(PF3)⁺_into_these_in_ωB97M-V_eV": 3.02}, {"dissociative ionisation": "e⁻ + IrH(PF3) → IrH + PF3⁺ + 2 e⁻", "eV": {"ωB97M-V": 13.43, "PBE0-D3(BJ)": 13.48, "r²SCAN-D4": 13.53, "B2GP-PLYP-D3(BJ)": 13.8, "CCSD(T)": 13.78}, "agreement": "They agree on its sign, and span 0.37 eV (3% of ωB97M-V's).", "of_which_eV": {"zero-point": -0.1, "spin–orbit": -0.42}, "dissociation_energy_of_IrH(PF3)⁺_into_these_in_ωB97M-V_eV": 5.6}, {"dissociative attachment": "e⁻ + IrH(PF3) → IrH⁻ + PF3", "eV": {"ωB97M-V": 0.89, "PBE0-D3(BJ)": 1.11, "r²SCAN-D4": 1.21, "B2GP-PLYP-D3(BJ)": 1.37, "CCSD(T)": 1.02}, "agreement": "They agree on its sign, and span 0.48 eV (54% of ωB97M-V's).", "of_which_eV": {"zero-point": -0.13, "spin–orbit": -0.31}, "dissociation_energy_of_IrH(PF3)⁻_into_these_in_ωB97M-V_eV": 3.21}, {"dissociative attachment": "e⁻ + IrH(PF3) → IrH + PF3⁻", "eV": {"ωB97M-V": 2.39, "PBE0-D3(BJ)": 2.5, "r²SCAN-D4": 2.68, "B2GP-PLYP-D3(BJ)": 2.89, "CCSD(T)": 2.89}, "agreement": "They agree on its sign, and span 0.50 eV (21% of ωB97M-V's).", "of_which_eV": {"zero-point": -0.21, "spin–orbit": -0.42}, "dissociation_energy_of_IrH(PF3)⁻_into_these_in_ωB97M-V_eV": 4.72}, {"ion pair": "e⁻ + IrH(PF3) → IrH⁺ + PF3⁻ + e⁻", "eV": {"ωB97M-V": 11.2, "PBE0-D3(BJ)": 11.32, "r²SCAN-D4": 11.52, "B2GP-PLYP-D3(BJ)": 11.71, "CCSD(T)": 11.62}, "agreement": "They agree on its sign, and span 0.51 eV (5% of ωB97M-V's).", "of_which_eV": {"zero-point": -0.21, "spin–orbit": -0.4}}]}], "notes": ["In ωB97M-V the lowest dissociative ionisation here is e⁻ + IrH(PF3) → IrH⁺ + PF3 + 2 e⁻, at 10.84 eV. Another is lower in PBE0-D3(BJ), r²SCAN-D4 and B2GP-PLYP-D3(BJ).", "In ωB97M-V the lowest dissociative attachment here is e⁻ + IrH(PF3) → IrH⁻ + PF3, at 0.89 eV. Another is lower in B2GP-PLYP-D3(BJ)."]}, "structures": [{"species": "IrH(PF3)", "spin": "singlet", "spins_relaxed": ["singlet", "triplet"], "starts_relaxed": {"by the learned potential": 46, "by DFT": 12}, "in_ωB97X-D3(BJ)": {"parts": [{"part": "Ir", "count": 1, "Hirshfeld_charge_e": -0.03}, {"part": "H", "count": 1, "distances_Å": {"Ir–H": 1.538}, "Hirshfeld_charge_e": -0.02}, {"part": "PF3", "count": 1, "distances_Å": {"Ir–P": 2.041}, "Hirshfeld_charge_e": 0.05}], "angles_degrees": {"H–Ir–P": [85]}, "zero_point_energy_eV": 0.507, "harmonic_wavenumbers_cm⁻¹": "166 207 230 308 374 386 576 747 900 911 940 2430", "atoms_Å": "Ir 0.000 0.000 0.000; H -0.804 -1.296 -0.193; F -0.688 -0.196 -3.041; P 0.457 -0.179 -1.981; F 1.369 0.902 -2.649; F 1.205 -1.451 -2.491"}}, {"species": "IrH(PF3)⁺", "spin": "doublet", "⟨S²⟩_in_ωB97M-V": 0.75, "spins_relaxed": ["doublet", "quartet"], "starts_relaxed": {"by the learned potential": 28, "by DFT": 7}, "in_ωB97X-D3(BJ)": {"parts": [{"part": "Ir", "count": 1, "Hirshfeld_charge_e": 0.53, "Hirshfeld_spin": 0.98}, {"part": "H", "count": 1, "distances_Å": {"Ir–H": 1.534}, "Hirshfeld_charge_e": 0.05, "Hirshfeld_spin": 0.0}, {"part": "PF3", "count": 1, "distances_Å": {"Ir–P": 2.128}, "Hirshfeld_charge_e": 0.43, "Hirshfeld_spin": 0.02}], "angles_degrees": {"H–Ir–P": [84]}, "zero_point_energy_eV": 0.519, "harmonic_wavenumbers_cm⁻¹": "140 198 206 277 374 376 558 766 973 1029 1033 2450", "atoms_Å": "Ir 0.000 0.000 0.000; H -0.794 -1.300 -0.182; F -0.765 -0.262 -2.993; P 0.445 -0.250 -2.066; F 1.340 0.822 -2.683; F 1.167 -1.544 -2.420"}}, {"species": "IrH(PF3)⁻", "spin": "doublet", "⟨S²⟩_in_ωB97M-V": 0.76, "spins_relaxed": ["doublet", "quartet"], "starts_relaxed": {"by the learned potential": 24, "by DFT": 8}, "in_ωB97X-D3(BJ)": {"parts": [{"part": "Ir", "count": 1, "Hirshfeld_charge_e": -0.42, "Hirshfeld_spin": 1.03}, {"part": "H", "count": 1, "distances_Å": {"Ir–H": 1.718}, "Hirshfeld_charge_e": -0.23, "Hirshfeld_spin": 0.0}, {"part": "PF3", "count": 1, "distances_Å": {"Ir–P": 2.09}, "Hirshfeld_charge_e": -0.35, "Hirshfeld_spin": -0.04}], "angles_degrees": {"H–Ir–P": [180]}, "zero_point_energy_eV": 0.437, "harmonic_wavenumbers_cm⁻¹": "122 162 297 341 350 545 552 559 748 754 851 1771", "atoms_Å": "Ir 0.000 0.000 0.000; H -0.853 -0.264 1.468; F 0.297 0.703 -3.167; P 1.035 0.330 -1.785; F 2.137 1.494 -1.952; F 1.971 -0.782 -2.478"}}], "notes_on_the_results": {"doubts": ["ωB97M-V is 0.50 eV from CCSD(T) for e⁻ + IrH(PF3) → IrH + PF3⁻ (and over 0.35 eV for 5 more thresholds), so the main value is unsure.", "The spin–orbit shift, which is only rough for a transition metal's ions, is 0.42 eV for e⁻ + IrH(PF3) → IrH + PF3⁺ + 2 e⁻ (and over 0.3 eV for the adiabatic electron affinity and 7 more thresholds).", "The triplet of Ir(PF3)⁻ lies too close to its singlet to be sure of its spin.", "In the reference determinant of B2GP-PLYP-D3(BJ), IrH⁻ is a mixture of spins (⟨S²⟩ is 1.06, against 0.75 for a pure doublet), which makes B2GP-PLYP-D3(BJ) less sure."]}, "run_times": ["search over shapes, conformers and spins, with the learned potential OrbMol-v2, 3 runs (2 to 6 atoms): 12 to 32 s each on 4 vCPUs (AMD EPYC).", "ωB97X-D3(BJ) relaxations of a neutral species, with its vibrations, and its single points in four functionals and with spin–orbit coupling, and its ions at that structure, its Hartree–Fock orbitals and its dipole in small fields, in PySCF, 2 runs (5 to 6 atoms): 708 to 839 s each on 8 vCPUs (AMD EPYC).", "CCSD(T) in a quadruple-zeta basis, in PySCF, 12 runs (5 to 6 atoms): 236 to 1,750 s each on 16 vCPUs (AMD EPYC, Intel Xeon).", "search over the ions' shapes, conformers and spins, with the learned potential OrbMol-v2, 3 runs (4 to 6 atoms): 16 to 31 s each on 4 vCPUs (AMD EPYC, Intel Xeon).", "ωB97X-D3(BJ) relaxations of a cation, with its vibrations, and its single points in four functionals and with spin–orbit coupling, in PySCF, 2 runs (5 to 6 atoms): 370 to 427 s each on 8 vCPUs (AMD EPYC).", "ωB97X-D3(BJ) relaxations of an anion, with its vibrations, and its single points in four functionals and with spin–orbit coupling, in PySCF, 2 runs (5 to 6 atoms): 685 to 881 s each on 8 vCPUs (AMD EPYC).", "ωB97X-D3(BJ) relaxations of a neutral species, with its vibrations, and its single points in four functionals and with spin–orbit coupling, and its ions at that structure, its Hartree–Fock orbitals and its dipole in small fields, in PySCF, 3 runs (1 to 4 atoms): 6 to 247 s each on 4 vCPUs (AMD EPYC).", "CCSD(T) in a quadruple-zeta basis, in PySCF, 6 runs (1 to 2 atoms): 4 to 97 s each on 4 vCPUs (AMD EPYC, Intel Xeon).", "ωB97X-D3(BJ) relaxations of a cation, with its vibrations, and its single points in four functionals and with spin–orbit coupling, in PySCF, 3 runs (1 to 4 atoms): 4 to 143 s each on 4 vCPUs (AMD EPYC).", "ωB97X-D3(BJ) relaxations of an anion, with its vibrations, and its single points in four functionals and with spin–orbit coupling, in PySCF, 3 runs (1 to 4 atoms): 4 to 226 s each on 4 vCPUs (AMD EPYC).", "CCSD(T) in a quadruple-zeta basis, in PySCF, 3 runs (4 atoms): 95 to 229 s each on 8 vCPUs (AMD EPYC).", "a repeat of a neutral's Hartree–Fock orbitals, in PySCF (6 atoms): 17 s on 16 vCPUs (AMD EPYC)."]}